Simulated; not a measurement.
{"formula": "La5ZnSn2", "space_group": "I4/mcm", "property": "Mössbauer parameters", "of": {"nucleus": "119Sn"}, "method": {"name": "r²SCAN", "program": "dft", "known_error": "In our tests its isomer shifts missed 27 measured ones by 0.12 mm/s on average, and its splittings were typically a quarter off, and too large for tin(II)."}, "notes": ["The parameters are for atoms at rest. Velocities are for the γ ray of 23.87 keV. The splitting has the sign of eQVzz, for the excited level's tabulated quadrupole moment Q of −132 mb (Stone, IAEA, INDC(NDS)-0833, 2021).", "The hyperfine field rests on the calculated magnetic order, leaves out its orbital and dipolar parts, and isn't given as a value. At Sb in Pd₂MnSb it was 15% too large (Phys. Rev. C 13, OSTI 7362589).", "The isomer shift is against CaSnO₃ or SnO₂, from the density at the nucleus by a straight line that is fitted to the measured shifts of 27 sites. How well it ranks similar crystals hasn't been tested.", "Spin–orbit coupling is left out, which can move the gradients at and beside Sn. In our tests it moved some heavy elements' by next to nothing, and Bi's in Bi₂Se₃ by over half.", "The gradients are those of the magnetic state, whose order, uneven filling of the orbitals or slight distortion can give a site a gradient or an asymmetry that the structure's symmetry forbids.", "Where the asymmetry is near 1, the signs and Vzz's axis say little."], "caution": "The crystal's structure or ground state is in some doubt; see the notes after the results.", "values": {"sites": {"Sn": {"isomer_shift_mm_per_s": 1.95, "quadrupole_splitting_mm_per_s": 0.96, "Vzz_1e21_V_per_m2": 10.0, "asymmetry": 0.99, "contact_hyperfine_field_T": null}}}, "structure": {"cell": {"a": 8.739, "c": 13.204}, "sites": [["La", "4c", 0, 0, 0], ["La", "16l", 0.1681, 0.6681, 0.1566], ["Zn", "4a", 0, 0, 0.25], ["Sn", "8h", 0.3687, 0.8687, 0]], "relaxed_in": "r²SCAN", "starting_structure": "a guess, made by putting other elements into a known structure and scaling its cell"}, "ground_state": {"method": "r²SCAN", "program": "dft", "energy_above_hull_meV_per_atom": 83, "magnetic_order": "ferromagnetic", "kind_of_order_is_decided_in_this_method": false}, "notes_on_the_results": {"notes": ["At Sn the asymmetry is so near 1 that the quadrupole splitting and Vzz have no sign.", "At Sn the calculation gives a contact hyperfine field of +5.6 T, counted as positive along the crystal's net spin moment.", "By Löwdin's projections, Sn's valence shell holds 1.36 s and 2.98 p electrons, of which the p orbital along the axis of Vzz holds 0.87 electrons, and the two across it 1.05 each on average. These counts move charge from anions to cations, so they compare only between sites with like neighbours, and to about 0.03 electron. In our tests an imbalance of under 0.2 electron followed the gradient poorly. In a few test crystals an s electron was worth about +3.6 mm/s of shift, and a p electron −0.4.", "The remaining notes are on the crystal's structure and ground state.", "The crystal's relaxation moved far from the starting structure.", "The magnetic order is undecided, since a rougher run with opposed spins, which are slight within the atomic spheres, ended near or below parallel spins and wasn't followed up. DFT often gives a metal weak moments that the real one lacks, so this one's may not be real."]}, "run_times": {"this_property": ["r²SCAN single point with electric field gradients, 2 runs (16 atoms, spin-polarised): 66 s (200 k-points) and 2.5 min (432 k-points) on 16 vCPUs (Intel Xeon).", "r²SCAN single point (16 atoms, 200 k-points, spin-polarised): 90 s on 16 vCPUs (Intel Xeon).", "Together these used 82 vCPU-minutes."]}}